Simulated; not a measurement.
{"formula": "Eu3Ga5", "space_group": "Cmcm", "property": "altermagnetism and spin splitting", "method": {"name": "r²SCAN", "program": "dft", "known_error": "Its classing of a given order agreed with a second analysis for all 137 antiferromagnets in our tests, so it is as sure as the calculated order and structure."}, "notes": ["These values belong to the calculated collinear order, which may well not be the real one, and another order would have others.", "The remaining notes are on the crystal's structure and ground state.", "A measured crystal that otherwise matches it is reported with a distortion to a lower symmetry, which the calculated one lacks.", "r²SCAN puts Eu's filled 4f levels too high, which narrows the gap of a compound of divalent Eu or closes it, and its volume can be 5% too small.", "r²SCAN can choose the wrong magnetic order in a metal."], "values": {"is_altermagnet": false, "largest_spin_moment_within_a_sphere_μB": 6.87}, "structure": {"cell": {"a": 4.549, "b": 10.853, "c": 15.083}, "sites": [["Eu", "4c", 0, 0.1217, 0.25], ["Eu", "8f", 0, 0.4085, 0.1096], ["Ga", "4c", 0, 0.8262, 0.25], ["Ga", "8f", 0, 0.1162, 0.0328], ["Ga", "8f", 0, 0.2944, 0.5976]], "relaxed_in": "r²SCAN", "starting_structure": "a measured one from the Crystallography Open Database"}, "ground_state": {"method": "r²SCAN", "program": "dft", "energy_above_hull_meV_per_atom": 0, "magnetic_order": "antiferromagnetic"}, "notes_on_the_results": {"notes": ["In the calculated order, spins are opposed in all of the Eu1–Eu2 pairs at 3.76 Å and in none of the Eu2–Eu2 pairs at 3.86 Å. An element's sites are numbered as they come in the structure. The real crystal's pattern can be another.", "It isn't an altermagnet, since a translation takes one spin's atoms to the other's, which makes the two spins' bands the same at every k-point. None of the orders that were searched is one.", "The remaining notes are on the crystal's structure and ground state.", "The crystal's relaxation began in space group Amm2 with 16 atoms in the primitive cell, and ended within 0.03 Å of the higher symmetry of space group Cmcm."]}}